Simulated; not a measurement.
{"property": "core-level binding energies and their shifts (XPS)", "surface": "amorphous Si₃N₄ with 4.3 F and 4.3 NH per nm²", "species": "HNMe2 (dimethylamine), adsorbed whole. Its N is bonded to 1 Si of the surface. It donates 1 hydrogen bond.", "structure_from": "r²SCAN+rVV10 in our DFT code relaxed it, after a search with a learned potential. It's the lowest structure found in which the adsorbate stays whole, and its reactions, which may lead lower, weren't searched for. In that functional it lies at -1.08 eV from the clean slab and the free adsorbate.", "slab": "The slab was cut from a glass that learned NEP potentials quenched from the melt, and that r²SCAN+rVV10 relaxed to zero stress. Its lower part is held, and the cut bonds there are capped with H. The learned PET-MAD-S 1.6 annealed both the glass and the slab's top, and r²SCAN+rVV10 then chose among several forms. Here its cell has 31 Si, 42 N, 25 H, 5 F and 2 C in all, on 1.16 nm², which makes 0.86 of the added species per nm². This is one patch of 1.2 nm² of one glass, whose sites differ from each other and from other patches'. Its top has tetrahedra that share an edge, which may be unusually reactive. The clean face is metastable, as a rearranged form of a slab of 95 atoms lies about 1.7 eV lower in r²SCAN+rVV10.", "definition": "A binding energy is the energy that takes one electron out of that atom's core shell, with the other electrons relaxed and the nuclei held, as in the main line of an X-ray photoelectron spectrum (XPS). It counts from the clean face's vacuum level, with the substrate's own lines held where they are on the clean face, as spectra are aligned in practice. A measured spectrum counts from the sample's Fermi level, and so lies several eV lower, so it's the distances between the lines here, the substrate's included, that compare with one. A shift is this line less the other, so that a positive one is a higher binding energy. Its initial-state part is the change in the depth of the shell's Kohn–Sham level without a hole, and its final-state part is the rest, which is negative where the hole is better screened. Satellites, multiplets and vibrations are left out.", "method": "Plane-wave PAW DFT in VASP 6.6.1, in r²SCAN, HSE06 and PBEsol, all on that one structure, with a cutoff of 450 eV, real-space projectors, Gaussian smearing of 0.05 eV, the Γ point, and the Coulomb kernel cut off across the vacuum. The PAW files are Si_GW, N_GW, H, F and C. Each energy is the difference of two self-consistent total energies, with and without the hole (ΔSCF). The hole is spherical and has no spin, and the rest of the core is frozen. The runs have no spin. The electron leaves the slab. Our own classical correction turns the thin slab, with a hole in every cell, into a thick solid with one hole. It treats the hole as a charge in a layered dielectric (after Komsa and Pasquarello, Phys. Rev. Lett. 110, 095505, 2013), whose permittivity is the slab's own answer to a field in r²SCAN. With a hole the bands' fillings are held, with few or no empty bands, so VASP's warnings of too few bands and of their order are expected. The energy is minimised until a step gains under 3 meV, or for at most 16 steps (twice, if those still gain over 30), in PBEsol from the ground state's orbitals, and then in each other functional from the last one's. That aims at the state which grows out of the ground state, though where the hole pulls an empty level down, electrons can drift into it. Charges are Bader's, from critic2, and count the hole's own. They're only a rough guide to a shift, since a hole makes its atom's basin swell, and the border between two atoms of one element moves easily. So a species' gain of Bader electrons overstates what the hole draws from the slab, most of all where its atom is bonded to the surface. A bond here is a distance within about 0.4 Å of the sum of two covalent radii.", "scale": "The calculation gives only differences, so each functional is made to match one measured line of each element, which no shift depends on: N 1s at 405.52 eV in NH3 gas (as given by Jana and Herbert, 2023); C 1s at 290.84 eV in CH4 gas (as given by Wang and Chong, 2025); Si 2p3/2 at 107.1 eV in SiH4 gas (our estimate from the 107.3 eV that Ozaki et al., 2016 give for Si 2p, which we take for the doublet's centre).", "known_errors": "Our lab check was on OH, water and small molecules on oxides, half of them on TiO₂. r²SCAN missed 14 measured shifts between two lines of one element in one sample by 0.30 eV on average, or 11% of their mean size (HSE06 by 0.31 eV and PBEsol by 0.29 eV), and by 1.1 at most, and had the right sign in 14 of the 14 of 0.2 eV or more. It missed 4 distances between lines of unlike elements by 0.34 eV on average, or 0.16% (HSE06 by 0.26 eV and PBEsol by 0.53 eV), and by 0.5 at most. That met our own marks. It had no case like this one, with such a species on this sort of substrate, so these values' errors may be larger. On the molecules by which we chose the PAW files, r²SCAN's shifts differed on average from those of all-electron PySCF, whose whole core relaxes, by 0.04 eV for N (1%; 8 molecules; 0.02 eV in the final-state part alone), 0.05 eV for C (1%; 10 molecules; 0.03 eV in the final-state part alone) and 0.18 eV for Si (7%; 6 molecules; 0.11 eV in the final-state part alone). In tests on a few insulators and semiconductors, a line moved by 0.03 eV on average and 0.16 at most with the holes twice as far apart, at the same coverage (21 holes, in PBEsol); by 0.03 eV on average and 0.10 at most with a thicker slab (9 holes, in PBEsol); by 0.01 eV on average and 0.08 at most with a finer k-mesh (15 holes, in PBEsol); by 0.03 eV on average and 0.13 at most with a cutoff of 600 eV and exact projectors (9 holes, in r²SCAN). Between our thin slabs of one compound, the distance of the substrate's own lines from each other varies by up to about 0.4 eV (0.7 in SrTiO₃). No shift of a surface species from a free molecule was checked against measurements, and such a one also has the error of the face's vacuum level. The lines are for this coverage, and include the field of the species in the other cells. In three PBEsol tests outside metals, a quarter of the coverage moved a line by 0.14 to 0.37 eV, or 14 to 27% of the species' change to the vacuum level. A line also depends on its structure: bonds 0.02 Å shorter moved one molecule's Hf 4f by 0.22 eV.", "substrate": {"about": "Its own lines are of a hole on one atom near the clean slab's middle, which is only 5 Å under its outermost atoms, moved by their initial-state shifts to the mean of that element's atoms there.", "binding_energy_eV": {"Si 2p3/2": {"r²SCAN": 107.01, "HSE06": 107.09, "PBEsol": 106.86}, "N 1s": {"r²SCAN": 402.81, "HSE06": 402.91, "PBEsol": 402.93}}, "standard_deviation_of_those_atoms'_levels_in_r²SCAN_eV": {"Si": 0.25, "N": 0.38}, "electronic_permittivity_in_the_slab's_middle_in_r²SCAN": 4.1, "change_of_the_vacuum_level_from_the_clean_face's_in_r²SCAN_eV": -0.76}, "lines": [{"line": "N 1s", "atom": "N1", "which_is": "N in HNMe2, bonded to H and 2 C, and to Si of the surface", "atoms_like_it_with_itself": 1, "bond_lengths_ang": {"H": [1.03], "C": [1.48, 1.48], "surface Si": [2.05]}, "hydrogen_bonds": ["donated to N, 2.04 Å from the H"], "height_over_the_clean_face's_outermost_heavy_atom_ang": 0.1, "binding_energy_eV": {"r²SCAN": 405.65, "HSE06": 405.72, "PBEsol": 405.7}, "shifts": [{"from": "the substrate's own line", "eV": {"r²SCAN": 2.83, "HSE06": 2.81, "PBEsol": 2.76}, "initial-state_part_in_r²SCAN_eV": 2.2, "final-state_part_in_r²SCAN_eV": 0.63}, {"from": "free HNMe2's N bonded to H and 2 C", "eV": {"r²SCAN": 0.79, "HSE06": 0.84, "PBEsol": 0.73}, "initial-state_part_in_r²SCAN_eV": 2.55, "final-state_part_in_r²SCAN_eV": -1.76}], "in_r²SCAN": {"bader_charge_without_and_with_the_hole_e": [-1.31, -1.26], "species'_gain_of_bader_electrons_with_the_hole": 0.18, "correction_for_the_hole's_images_already_included_eV": 2.56}}, {"line": "C 1s", "atom": "C2", "which_is": "C in HNMe2, bonded to 3 H and N", "atoms_like_it_with_itself": 2, "bond_lengths_ang": {"H": [1.09, 1.09, 1.09], "N": [1.48]}, "height_over_the_clean_face's_outermost_heavy_atom_ang": 1.3, "binding_energy_eV": {"r²SCAN": 291.52, "HSE06": 291.56, "PBEsol": 291.45}, "shifts": [{"from": "free HNMe2's C bonded to 3 H and N", "eV": {"r²SCAN": 0.12, "HSE06": 0.14, "PBEsol": 0.04}, "initial-state_part_in_r²SCAN_eV": 1.35, "final-state_part_in_r²SCAN_eV": -1.23}], "in_r²SCAN": {"bader_charge_without_and_with_the_hole_e": [0.3, -0.79], "species'_gain_of_bader_electrons_with_the_hole": 0.13, "correction_for_the_hole's_images_already_included_eV": 2.74}}, {"line": "Si 2p3/2", "atom": "Si3", "which_is": "surface Si bonded to 4 N, and to N of the species", "atoms_like_it_with_itself": 1, "bond_lengths_ang": {"N": [1.74, 1.79, 1.83, 1.88], "species N": [2.05]}, "height_over_the_clean_face's_outermost_heavy_atom_ang": -1.5, "binding_energy_eV": {"r²SCAN": 107.05, "HSE06": 107.14, "PBEsol": 106.9}, "shifts": [{"from": "the substrate's own line", "eV": {"r²SCAN": 0.04, "HSE06": 0.05, "PBEsol": 0.04}, "initial-state_part_in_r²SCAN_eV": 0.06, "final-state_part_in_r²SCAN_eV": -0.02}], "in_r²SCAN": {"bader_charge_without_and_with_the_hole_e": [3.05, 2.84], "correction_for_the_hole's_images_already_included_eV": 2.29}}], "agreement_of_the_functionals": {"shifts_whose_sign_they_agree_on": 2, "shifts_whose_sign_they_disagree_on": 0, "other_shifts_within_0.1_eV_of_zero_in_one_or_more": 2, "their_mean_span": "0.07 eV, or 8% of the shifts' mean size"}, "clean_face's_top_atoms'_binding_energies_in_r²SCAN_eV": ["N bonded to H and 2 Si, 1.8 Å deep: 403.38", "Si bonded to F and 3 N, 2.2 Å deep: 107.42", "Si bonded to F and 3 N, 1.5 Å deep: 107.99", "Si bonded to 4 N, 3.0 Å deep: 107.02", "N bonded to 3 Si, 3.1 Å deep: 402.11", "N bonded to 3 Si, 2.1 Å deep: 403.18"], "structure": {"about": "In Å, with z along the outward normal. The atoms with lines are numbered, and the rest of the species and the slab's nearest atoms follow.", "cell_ang": [[10.728, 0.0, 0.0], [0.593, 10.854, 0.0], [0.0, 0.0, 21.0]], "atoms": ["N1 0.00 0.00 0.00", "C2 -0.28 0.79 1.22", "Si3 -1.11 0.58 -1.62", "C 0.00 -1.44 0.31", "H 0.18 -2.01 -0.60", "H 0.76 -1.67 1.06", "H -0.98 -1.74 0.71", "H 0.94 0.23 -0.34", "H 0.41 0.51 2.02", "H -1.30 0.60 1.54", "H -0.18 1.85 0.99", "N -2.57 0.05 -0.83", "N -0.40 2.21 -1.46", "N -0.24 -0.66 -2.65", "N -2.28 1.01 -3.03", "N 1.90 0.62 -2.11", "H -2.58 -0.66 -0.12", "Si -3.37 -0.10 -2.35", "H 2.84 0.85 -1.83", "Si 1.00 2.05 -2.52", "F -1.91 -3.73 -1.01", "N 0.10 1.91 -3.99", "Si -1.32 -1.57 -3.68", "F -1.93 3.99 -0.13", "Si 1.43 -0.71 -3.16", "Si -1.46 3.59 -1.60", "F 3.75 -1.10 -0.96", "N -2.91 -1.61 -3.05", "N 1.71 -2.38 -3.56", "Si -2.86 2.39 -3.86", "N -0.99 -3.32 -3.51", "H 1.69 -4.58 -2.25"]}, "run_times": ["the ground state of a slab in VASP, in PBEsol and then r²SCAN and then HSE06, with its answer to a field (105 atoms): 478 s on 16 vCPUs (Intel Xeon).", "a core hole of a slab in VASP, in PBEsol and then r²SCAN and then HSE06, 3 runs (105 atoms): 279 to 334 s each on 16 vCPUs (Intel Xeon)."]}